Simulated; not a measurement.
{"material": "amorphous Zr₀.₇Nb₀.₃O₂.₁₅ on SiGe₃", "family": "amorphous insulators on silicon, germanium and other cubic channels", "design": {"channel": "SiGe3", "host": "Zr", "guest": "Nb", "share": 0.3, "nitrogen": 0}, "what": "one periodic stack of amorphous Zr₀.₇Nb₀.₃O₂.₁₅ and SiGe₃(001), with two interfaces", "formula": "Nb12Zr28Ge64O102Si24", "method": "A stack is periodic, with two abrupt interfaces on SiGe₃(001), and has no native oxide, interlayer, hydrogen or fixed charge. The insulator has just enough extra anions to take the electrons of the faces' cut bonds. The channel is an unstrained, ordered cell of eight atoms, and not a random alloy. The insulator was melted and quenched between the faces by the learned potential PET-MAD, with every mass set to 25 u, under restraints that keep the channel whole, its back bonds free of anions, the anions apart and the film unpolarised. Then r²SCAN relaxed it for up to about eight steps at one k-point, with the channel's inner planes held, and lined up the two sides by the potentials at their atoms. The insulator's edges are medians over 6 cells of the glass alone, which PET-MAD quenched and r²SCAN relaxed. They are from PBE0 with 1/ε∞ of exact exchange, in one snapshot of PET-MAD's zero-point and 300 K vibrations. The channel's edges are HSE06's at r²SCAN's lattice, with the valence edge raised as spin–orbit coupling raises r²SCAN's. The code is our DFT code, but for the channel's lattice and spin–orbit shift and the glass's ε∞, which are VASP's.", "check_against_measurements": {"summary": "This method failed its check, against internal photoemission from one group on 12 channels and photoemission from seven groups on silicon. Between channels, a change in the insulator's conduction edge over the channel's valence edge was 0.68 eV off (root mean square), where 0.5 was allowed and predicting no change gives 0.70. A change of insulator was 0.69 eV off for electrons, against 0.64, and 0.87 for holes, against 0.92. Without silica, both were about twice as far off as predicting no change. Against internal photoemission, the conduction edges of insulators other than silica lay 0.5 eV too low on silicon, on average, and 0.5 eV too high on germanium. Barriers for holes were 0.7 eV too high on average, and Al₂O₃'s and HfO₂'s on silicon 0.9 to 2.3 eV too high. Nine of the alloy channels weren't compared, SiGe among them. The channel's gap, which the barrier for electrons subtracts, is unchecked, as are the density, the permittivity and the bonds.", "properties": {}}, "caveats": ["The potential feels no long-range field, and it sets where the ions near the interface end up, and so the interface's dipole. Melting eight pairs again in r²SCAN moved their mean barriers by up to 0.7 eV, and the standard errors leave that out.", "A stack has a gap if r²SCAN gives it over 0.3 eV at its one k-point. The others are averaged in, and the mean is unsound if they are the majority.", "By our own rule, a cell is partly crystallised if its cations' strongest Bragg peak is over half a perfect crystal's. Glassy ones have 0.15 to 0.4 of it, and some lie between.", "The hybrid's gaps of these glasses can miss those of real films by about 2 eV either way. Silica's is 9.9 eV against a measured 8.9 (Afanas'ev and Stesmans, 2000)."], "this_stack": {"electron_barrier_ev": 0.695, "hole_barrier_ev": 3.541, "r2scan_gap_at_one_k_point_ev": 0.642}, "mean_of_all_stacks": {"electron_barrier_ev": 1.269, "hole_barrier_ev": 2.968, "percent_with_a_gap": 100.0}, "partly_crystallised": false, "strongest_bragg_peak_of_the_cations": 0.257, "mean_atom_of_the_channel_faces": {"bonds_to_insulator_anions": 2.125, "bonds_to_insulator_cations": 0.0, "bonds_along_the_face": 0.0, "share_with_under_four_bonds": 0.062}, "largest_force_left_ev_angstrom": 0.183, "quench_ps": 13.8, "structure_from_learned_potential": {"lattice_angstrom": [[11.229, 0.0, 0.0], [0.0, 11.229, 0.0], [0.0, 0.0, 32.077]], "sites_fractional": [["Ge", 0.9949, 0.9909, 0.4326], ["Ge", 0.26, 0.2824, 0.436], ["Ge", 0.0301, 0.5276, 0.4301], ["Ge", 0.2315, 0.7435, 0.4317], ["Ge", 0.5359, 0.0333, 0.446], ["Ge", 0.7559, 0.2541, 0.4464], ["Ge", 0.4848, 0.482, 0.4372], ["Ge", 0.7872, 0.771, 0.4424], ["Ge", 0.3787, 0.1267, 0.399], ["Ge", 0.3801, 0.6284, 0.394], ["Ge", 0.8724, 0.1323, 0.3935], ["Ge", 0.8732, 0.629, 0.3923], ["Si", 0.1343, 0.3857, 0.3875], ["Si", 0.1265, 0.8796, 0.3877], ["Si", 0.6333, 0.3752, 0.395], ["Si", 0.636, 0.8823, 0.4003], ["Si", 0.256, 0.0049, 0.3512], ["Si", 0.258, 0.5076, 0.3483], ["Si", 0.7508, 0.0006, 0.3519], ["Si", 0.7488, 0.5, 0.3512], ["Ge", 0.0027, 0.254, 0.3503], ["Ge", 0.0003, 0.752, 0.3483], ["Ge", 0.5033, 0.2522, 0.3523], ["Ge", 0.5089, 0.7594, 0.3537], ["Ge", 0.1264, 0.1236, 0.3063], ["Ge", 0.3736, 0.3764, 0.3063], ["Ge", 0.1264, 0.6236, 0.3063], ["Ge", 0.3736, 0.8764, 0.3063], ["Ge", 0.6264, 0.1236, 0.3063], ["Ge", 0.8736, 0.3764, 0.3063], ["Ge", 0.6264, 0.6236, 0.3063], ["Ge", 0.8736, 0.8764, 0.3063], ["Ge", 0.0014, 0.9986, 0.2616], ["Ge", 0.2486, 0.2514, 0.2616], ["Ge", 0.0014, 0.4986, 0.2616], ["Ge", 0.2486, 0.7514, 0.2616], ["Ge", 0.5014, 0.9986, 0.2616], ["Ge", 0.7486, 0.2514, 0.2616], ["Ge", 0.5014, 0.4986, 0.2616], ["Ge", 0.7486, 0.7514, 0.2616], ["Ge", 0.3736, 0.1236, 0.2178], ["Ge", 0.3736, 0.6236, 0.2178], ["Ge", 0.8736, 0.1236, 0.2178], ["Ge", 0.8736, 0.6236, 0.2178], ["Si", 0.1264, 0.3764, 0.2178], ["Si", 0.1264, 0.8764, 0.2178], ["Si", 0.6264, 0.3764, 0.2178], ["Si", 0.6264, 0.8764, 0.2178], ["Si", 0.2486, 0.9986, 0.175], ["Si", 0.2486, 0.4986, 0.175], ["Si", 0.7486, 0.9986, 0.175], ["Si", 0.7486, 0.4986, 0.175], ["Ge", 0.0014, 0.2514, 0.175], ["Ge", 0.0014, 0.7514, 0.175], ["Ge", 0.5014, 0.2514, 0.175], ["Ge", 0.5014, 0.7514, 0.175], ["Ge", 0.1264, 0.1236, 0.1313], ["Ge", 0.3736, 0.3764, 0.1313], ["Ge", 0.1264, 0.6236, 0.1313], ["Ge", 0.3736, 0.8764, 0.1313], ["Ge", 0.6264, 0.1236, 0.1313], ["Ge", 0.8736, 0.3764, 0.1313], ["Ge", 0.6264, 0.6236, 0.1313], ["Ge", 0.8736, 0.8764, 0.1313], ["Ge", 0.9942, 0.0047, 0.0868], ["Ge", 0.2449, 0.2572, 0.0856], ["Ge", 0.9966, 0.5049, 0.0843], ["Ge", 0.2403, 0.7576, 0.0864], ["Ge", 0.502, 0.0072, 0.0834], ["Ge", 0.7469, 0.2526, 0.0835], ["Ge", 0.5037, 0.4926, 0.0869], ["Ge", 0.7539, 0.7537, 0.0869], ["Ge", 0.3592, 0.1245, 0.0394], ["Ge", 0.3564, 0.6088, 0.0497], ["Ge", 0.8548, 0.1076, 0.0405], ["Ge", 0.8718, 0.6335, 0.0384], ["Si", 0.1314, 0.3928, 0.041], ["Si", 0.11, 0.8782, 0.042], ["Si", 0.6218, 0.3767, 0.037], ["Si", 0.6492, 0.8921, 0.0437], ["Si", 0.2053, 0.0234, 0.9986], ["Si", 0.2584, 0.4883, 0.9843], ["Si", 0.7488, 0.9308, 0.9761], ["Si", 0.7085, 0.5406, 0.9982], ["Ge", 0.0038, 0.2387, 0.0059], ["Ge", 0.0035, 0.7551, 0.9889], ["Ge", 0.4599, 0.2757, 0.9933], ["Ge", 0.5029, 0.7486, 0.0223], ["O", 0.8151, 0.5776, 0.7167], ["Zr", 0.1066, 0.3328, 0.7595], ["Zr", 0.8999, 0.704, 0.5413], ["O", 0.1306, 0.1773, 0.7149], ["O", 0.4872, 0.4512, 0.7758], ["Zr", 0.0638, 0.3545, 0.91], ["Nb", 0.3547, 0.041, 0.6006], ["Nb", 0.567, 0.2613, 0.8925], ["O", 0.7073, 0.2909, 0.7225], ["O", 0.6508, 0.1417, 0.4651], ["O", 0.1891, 0.2065, 0.801], ["O", 0.54, 0.2086, 0.7849], ["O", 0.2073, 0.4503, 0.7973], ["O", 0.9574, 0.3298, 0.5659], ["O", 0.1731, 0.4228, 0.9508], ["Zr", 0.0584, 0.1378, 0.846], ["O", 0.6101, 0.6822, 0.8605], ["Zr", 0.9608, 0.5614, 0.8264], ["Zr", 0.316, 0.7835, 0.9429], ["O", 0.2032, 0.4211, 0.7108], ["O", 0.7152, 0.387, 0.7946], ["O", 0.6276, 0.043, 0.7262], ["Nb", 0.8054, 0.3735, 0.5911], ["O", 0.0335, 0.9789, 0.8137], ["Zr", 0.5074, 0.4747, 0.6433], ["Zr", 0.1644, 0.9099, 0.514], ["O", 0.9844, 0.1952, 0.7838], ["O", 0.5063, 0.0953, 0.5849], ["O", 0.4148, 0.6001, 0.836], ["Zr", 0.8203, 0.1825, 0.9133], ["O", 0.513, 0.7923, 0.7156], ["O", 0.2387, 0.9703, 0.5657], ["Zr", 0.7422, 0.7761, 0.8237], ["O", 0.8097, 0.9264, 0.8534], ["O", 0.1161, 0.3026, 0.6414], ["Zr", 0.6555, 0.6829, 0.9243], ["O", 0.9389, 0.2611, 0.8697], ["O", 0.9661, 0.8938, 0.724], ["O", 0.7659, 0.7815, 0.7002], ["O", 0.6954, 0.2814, 0.5605], ["O", 0.6797, 0.1605, 0.8696], ["Nb", 0.6484, 0.6636, 0.7142], ["Zr", 0.5972, 0.1324, 0.5345], ["Zr", 0.0181, 0.3152, 0.5052], ["O", 0.3598, 0.2514, 0.7419], ["O", 0.2614, 0.7936, 0.8803], ["O", 0.4662, 0.7131, 0.9186], ["O", 0.7675, 0.1452, 0.7901], ["O", 0.6807, 0.2925, 0.9331], ["O", 0.1362, 0.5905, 0.6388], ["O", 0.6101, 0.4932, 0.7066], ["Zr", 0.3265, 0.0847, 0.9023], ["O", 0.4257, 0.0013, 0.7741], ["O", 0.4885, 0.2953, 0.527], ["O", 0.1693, 0.2158, 0.8908], ["O", 0.3232, 0.6467, 0.7494], ["O", 0.9461, 0.2814, 0.9538], ["O", 0.7858, 0.7052, 0.492], ["O", 0.9081, 0.724, 0.7958], ["Zr", 0.452, 0.7916, 0.8592], ["O", 0.9923, 0.5717, 0.5614], ["Zr", 0.4387, 0.7635, 0.6577], ["O", 0.8874, 0.2304, 0.4784], ["O", 0.5892, 0.6585, 0.6543], ["Nb", 0.8241, 0.2844, 0.7695], ["O", 0.9621, 0.4199, 0.7888], ["O", 0.5294, 0.534, 0.4879], ["O", 0.3078, 0.1098, 0.6509], ["O", 0.9032, 0.0987, 0.7113], ["Zr", 0.3634, 0.1557, 0.7961], ["O", 0.4497, 0.2103, 0.9392], ["O", 0.6979, 0.3666, 0.4835], ["O", 0.9055, 0.4715, 0.6333], ["O", 0.1262, 0.6383, 0.451], ["O", 0.4105, 0.84, 0.9907], ["O", 0.9563, 0.051, 0.8997], ["Zr", 0.7758, 0.9669, 0.7099], ["Zr", 0.6086, 0.5214, 0.8206], ["O", 0.8491, 0.818, 0.5867], ["O", 0.3015, 0.1946, 0.5688], ["O", 0.227, 0.0173, 0.8518], ["Zr", 0.2135, 0.6009, 0.6929], ["O", 0.4664, 0.3357, 0.6849], ["O", 0.4218, 0.18, 0.8581], ["O", 0.8315, 0.2605, 0.6398], ["O", 0.7858, 0.5738, 0.8345], ["O", 0.9354, 0.3341, 0.7157], ["O", 0.746, 0.0456, 0.5561], ["O", 0.5791, 0.8821, 0.8256], ["Nb", 0.6092, 0.4329, 0.5267], ["O", 0.6639, 0.8453, 0.9483], ["O", 0.498, 0.0144, 0.4987], ["O", 0.1178, 0.1351, 0.9882], ["O", 0.1917, 0.9221, 0.765], ["O", 0.9832, 0.4634, 0.4774], ["O", 0.6785, 0.4224, 0.6333], ["O", 0.8894, 0.8879, 0.4528], ["Zr", 0.6245, 0.0288, 0.7872], ["O", 0.5994, 0.643, 0.9912], ["O", 0.1719, 0.2623, 0.4808], ["O", 0.2458, 0.9741, 0.9522], ["Nb", 0.1668, 0.8606, 0.8318], ["O", 0.495, 0.4675, 0.5772], ["O", 0.0821, 0.0253, 0.4772], ["Nb", 0.9055, 0.8841, 0.8974], ["O", 0.3293, 0.7994, 0.8091], ["Nb", 0.8269, 0.9776, 0.6008], ["O", 0.1338, 0.6801, 0.8173], ["O", 0.7414, 0.506, 0.5566], ["Zr", 0.0458, 0.0369, 0.7508], ["O", 0.4255, 0.9445, 0.8963], ["Nb", 0.3494, 0.348, 0.566], ["Zr", 0.3508, 0.8457, 0.7478], ["O", 0.285, 0.7953, 0.6909], ["Zr", 0.0737, 0.4678, 0.6026], ["O", 0.3846, 0.415, 0.9838], ["Nb", 0.2795, 0.5968, 0.8027], ["O", 0.8126, 0.7378, 0.8951], ["O", 0.0292, 0.5003, 0.8781], ["O", 0.042, 0.8257, 0.874], ["O", 0.7328, 0.9744, 0.647], ["O", 0.64, 0.6627, 0.7744], ["Zr", 0.2802, 0.2732, 0.6788], ["O", 0.3688, 0.385, 0.4543], ["O", 0.5599, 0.4096, 0.8678], ["O", 0.7425, 0.5377, 0.949], ["O", 0.0356, 0.805, 0.5277], ["O", 0.7516, 0.9, 0.772], ["O", 0.3462, 0.3682, 0.6252], ["Nb", 0.5336, 0.3302, 0.7416], ["O", 0.2042, 0.4221, 0.5548], ["O", 0.2644, 0.6273, 0.9687], ["Zr", 0.9829, 0.1979, 0.6634], ["O", 0.7557, 0.0594, 0.9537], ["O", 0.373, 0.5948, 0.6571], ["O", 0.0716, 0.6408, 0.727], ["O", 0.8869, 0.8758, 0.9658], ["O", 0.4204, 0.89, 0.6165], ["Zr", 0.9239, 0.7238, 0.7345], ["O", 0.9631, 0.0571, 0.6208], ["O", 0.2745, 0.822, 0.4768], ["Zr", 0.7933, 0.4227, 0.6839]]}, "structure_after_r2scan": {"lattice_angstrom": [[11.229, 0.0, 0.0], [0.0, 11.229, 0.0], [0.0, 0.0, 32.077]], "sites_fractional": [["Ge", 0.9939, 0.9801, 0.4334], ["Ge", 0.2472, 0.2827, 0.4364], ["Ge", 0.0246, 0.5325, 0.4284], ["Ge", 0.2369, 0.7412, 0.427], ["Ge", 0.5291, 0.0228, 0.4408], ["Ge", 0.7496, 0.2451, 0.4452], ["Ge", 0.4787, 0.4765, 0.4372], ["Ge", 0.7823, 0.7666, 0.4392], ["Ge", 0.371, 0.127, 0.3995], ["Ge", 0.3831, 0.6236, 0.3924], ["Ge", 0.8735, 0.1263, 0.3962], ["Ge", 0.8705, 0.6298, 0.3897], ["Si", 0.1256, 0.3837, 0.3879], ["Si", 0.1263, 0.8787, 0.387], ["Si", 0.633, 0.3739, 0.3967], ["Si", 0.6333, 0.8773, 0.3979], ["Si", 0.2544, 0.0043, 0.3502], ["Si", 0.2539, 0.5037, 0.3483], ["Si", 0.7523, 0.9997, 0.3517], ["Si", 0.7464, 0.4976, 0.3504], ["Ge", 0.9986, 0.2496, 0.3503], ["Ge", 0.0008, 0.752, 0.3471], ["Ge", 0.5011, 0.2518, 0.3527], ["Ge", 0.5084, 0.756, 0.3515], ["Ge", 0.1264, 0.1236, 0.3063], ["Ge", 0.3736, 0.3764, 0.3063], ["Ge", 0.1264, 0.6236, 0.3063], ["Ge", 0.3736, 0.8764, 0.3063], ["Ge", 0.6264, 0.1236, 0.3063], ["Ge", 0.8736, 0.3764, 0.3063], ["Ge", 0.6264, 0.6236, 0.3063], ["Ge", 0.8736, 0.8764, 0.3063], ["Ge", 0.0014, 0.9986, 0.2616], ["Ge", 0.2486, 0.2514, 0.2616], ["Ge", 0.0014, 0.4986, 0.2616], ["Ge", 0.2486, 0.7514, 0.2616], ["Ge", 0.5014, 0.9986, 0.2616], ["Ge", 0.7486, 0.2514, 0.2616], ["Ge", 0.5014, 0.4986, 0.2616], ["Ge", 0.7486, 0.7514, 0.2616], ["Ge", 0.3736, 0.1236, 0.2178], ["Ge", 0.3736, 0.6236, 0.2178], ["Ge", 0.8736, 0.1236, 0.2178], ["Ge", 0.8736, 0.6236, 0.2178], ["Si", 0.1264, 0.3764, 0.2178], ["Si", 0.1264, 0.8764, 0.2178], ["Si", 0.6264, 0.3764, 0.2178], ["Si", 0.6264, 0.8764, 0.2178], ["Si", 0.2486, 0.9986, 0.175], ["Si", 0.2486, 0.4986, 0.175], ["Si", 0.7486, 0.9986, 0.175], ["Si", 0.7486, 0.4986, 0.175], ["Ge", 0.0014, 0.2514, 0.175], ["Ge", 0.0014, 0.7514, 0.175], ["Ge", 0.5014, 0.2514, 0.175], ["Ge", 0.5014, 0.7514, 0.175], ["Ge", 0.1264, 0.1236, 0.1313], ["Ge", 0.3736, 0.3764, 0.1313], ["Ge", 0.1264, 0.6236, 0.1313], ["Ge", 0.3736, 0.8764, 0.1313], ["Ge", 0.6264, 0.1236, 0.1313], ["Ge", 0.8736, 0.3764, 0.1313], ["Ge", 0.6264, 0.6236, 0.1313], ["Ge", 0.8736, 0.8764, 0.1313], ["Ge", 0.9949, 0.0041, 0.0877], ["Ge", 0.2496, 0.2482, 0.0865], ["Ge", 0.9995, 0.4998, 0.085], ["Ge", 0.237, 0.7576, 0.087], ["Ge", 0.5073, 0.9998, 0.0848], ["Ge", 0.7499, 0.2492, 0.0852], ["Ge", 0.4994, 0.4858, 0.0851], ["Ge", 0.7602, 0.7467, 0.0869], ["Ge", 0.3603, 0.1058, 0.0415], ["Ge", 0.3617, 0.6212, 0.0485], ["Ge", 0.8462, 0.097, 0.0422], ["Ge", 0.8727, 0.6208, 0.0378], ["Si", 0.1244, 0.3719, 0.0433], ["Si", 0.1029, 0.8707, 0.043], ["Si", 0.6193, 0.3623, 0.0383], ["Si", 0.6585, 0.8891, 0.0444], ["Si", 0.202, 0.0137, 0.002], ["Si", 0.2492, 0.4481, 0.9899], ["Si", 0.7438, 0.9096, 0.9767], ["Si", 0.7053, 0.5231, 0.0011], ["Ge", 0.9981, 0.2213, 0.0089], ["Ge", 0.0058, 0.7434, 0.9901], ["Ge", 0.4627, 0.2468, 0.9962], ["Ge", 0.5167, 0.7476, 0.0243], ["O", 0.7927, 0.5319, 0.7166], ["Zr", 0.0913, 0.2924, 0.7613], ["Zr", 0.9094, 0.6563, 0.5293], ["O", 0.1106, 0.1323, 0.7162], ["O", 0.4774, 0.4078, 0.7795], ["Zr", 0.0638, 0.3296, 0.9116], ["Nb", 0.3441, 0.0006, 0.6007], ["Nb", 0.565, 0.2315, 0.8953], ["O", 0.6819, 0.2533, 0.7267], ["O", 0.6508, 0.1188, 0.4624], ["O", 0.1729, 0.1736, 0.8037], ["O", 0.5207, 0.1636, 0.7833], ["O", 0.1975, 0.4137, 0.7982], ["O", 0.9316, 0.2902, 0.5676], ["O", 0.1738, 0.4243, 0.9479], ["Zr", 0.0441, 0.1009, 0.8485], ["O", 0.6076, 0.6542, 0.8616], ["Zr", 0.9535, 0.5282, 0.8256], ["Zr", 0.3249, 0.7912, 0.9417], ["O", 0.1828, 0.3787, 0.7115], ["O", 0.7116, 0.3458, 0.8012], ["O", 0.6096, 0.9967, 0.7191], ["Nb", 0.7813, 0.3373, 0.5904], ["O", 0.0199, 0.9436, 0.8149], ["Zr", 0.4829, 0.4305, 0.6435], ["Zr", 0.1622, 0.8813, 0.5119], ["O", 0.9663, 0.1528, 0.7857], ["O", 0.4882, 0.0545, 0.5797], ["O", 0.4077, 0.5677, 0.8371], ["Zr", 0.8182, 0.156, 0.9157], ["O", 0.4937, 0.7483, 0.7158], ["O", 0.232, 0.925, 0.567], ["Zr", 0.7262, 0.7407, 0.8166], ["O", 0.7904, 0.8634, 0.8568], ["O", 0.0918, 0.2614, 0.6435], ["Zr", 0.6517, 0.6551, 0.9265], ["O", 0.9385, 0.2326, 0.8718], ["O", 0.9503, 0.8496, 0.7212], ["O", 0.7473, 0.7345, 0.6983], ["O", 0.6694, 0.2424, 0.5646], ["O", 0.6802, 0.1344, 0.8723], ["Nb", 0.6289, 0.6187, 0.7134], ["Zr", 0.5837, 0.1029, 0.5303], ["Zr", 0.0083, 0.3483, 0.5096], ["O", 0.3364, 0.2139, 0.7442], ["O", 0.2509, 0.7594, 0.8808], ["O", 0.4586, 0.6885, 0.9198], ["O", 0.7448, 0.1, 0.7887], ["O", 0.675, 0.2663, 0.9356], ["O", 0.1111, 0.5519, 0.6413], ["O", 0.5845, 0.4504, 0.7078], ["Zr", 0.3165, 0.0676, 0.9032], ["O", 0.4035, 0.9636, 0.7709], ["O", 0.4597, 0.2636, 0.528], ["O", 0.1645, 0.1816, 0.8935], ["O", 0.3073, 0.6045, 0.7503], ["O", 0.9454, 0.262, 0.9547], ["O", 0.7802, 0.6871, 0.4868], ["O", 0.894, 0.6873, 0.7916], ["Zr", 0.4443, 0.7522, 0.8583], ["O", 0.9735, 0.5117, 0.5588], ["Zr", 0.4199, 0.7209, 0.6578], ["O", 0.8798, 0.2707, 0.4777], ["O", 0.5687, 0.6143, 0.6546], ["Nb", 0.8085, 0.2412, 0.7721], ["O", 0.9537, 0.3825, 0.7903], ["O", 0.5175, 0.519, 0.4903], ["O", 0.2949, 0.0706, 0.6514], ["O", 0.8825, 0.0536, 0.7108], ["Zr", 0.3442, 0.1147, 0.798], ["O", 0.4441, 0.1809, 0.94], ["O", 0.6596, 0.3274, 0.4875], ["O", 0.8816, 0.4328, 0.6353], ["O", 0.1351, 0.6331, 0.4453], ["O", 0.4168, 0.8266, 0.9909], ["O", 0.9378, 0.0155, 0.8974], ["Zr", 0.7591, 0.9205, 0.7035], ["Zr", 0.6029, 0.4839, 0.823], ["O", 0.8561, 0.7804, 0.5745], ["O", 0.2788, 0.1549, 0.5705], ["O", 0.221, 0.9844, 0.8512], ["Zr", 0.1956, 0.5577, 0.6942], ["O", 0.4429, 0.2919, 0.6856], ["O", 0.4152, 0.1465, 0.8582], ["O", 0.8112, 0.222, 0.6425], ["O", 0.7778, 0.5464, 0.8343], ["O", 0.91, 0.2891, 0.7188], ["O", 0.7282, 0.0069, 0.5527], ["O", 0.5598, 0.8467, 0.8216], ["Nb", 0.5783, 0.4053, 0.5277], ["O", 0.6669, 0.8246, 0.9454], ["O", 0.4866, 0.9947, 0.4928], ["O", 0.1178, 0.1262, 0.9898], ["O", 0.1718, 0.878, 0.766], ["O", 0.9731, 0.5037, 0.4804], ["O", 0.6547, 0.3805, 0.6347], ["O", 0.8881, 0.8766, 0.4533], ["Zr", 0.6007, 0.9877, 0.7799], ["O", 0.6031, 0.633, 0.9937], ["O", 0.1514, 0.2783, 0.4805], ["O", 0.2457, 0.9667, 0.9551], ["Nb", 0.1567, 0.8257, 0.8335], ["O", 0.4645, 0.4315, 0.5788], ["O", 0.0774, 0.0052, 0.48], ["Nb", 0.8934, 0.8366, 0.9006], ["O", 0.3175, 0.7607, 0.8092], ["Nb", 0.8163, 0.9306, 0.5937], ["O", 0.1226, 0.6428, 0.8181], ["O", 0.718, 0.4677, 0.5573], ["Zr", 0.025, 0.9922, 0.7516], ["O", 0.4072, 0.9098, 0.8999], ["Nb", 0.3217, 0.3078, 0.5662], ["Zr", 0.331, 0.8042, 0.7476], ["O", 0.2654, 0.7516, 0.691], ["Zr", 0.0475, 0.4227, 0.6079], ["O", 0.3737, 0.3754, 0.9876], ["Nb", 0.2686, 0.5592, 0.8043], ["O", 0.8262, 0.6872, 0.9085], ["O", 0.0204, 0.4669, 0.8773], ["O", 0.0322, 0.7913, 0.874], ["O", 0.7248, 0.9124, 0.6407], ["O", 0.6207, 0.6215, 0.774], ["Zr", 0.2585, 0.2286, 0.6796], ["O", 0.3627, 0.3797, 0.4535], ["O", 0.5522, 0.381, 0.8711], ["O", 0.7263, 0.506, 0.9514], ["O", 0.0486, 0.7536, 0.5204], ["O", 0.7345, 0.8615, 0.7678], ["O", 0.3217, 0.3251, 0.6259], ["Nb", 0.5093, 0.2905, 0.742], ["O", 0.172, 0.3804, 0.5574], ["O", 0.2885, 0.5894, 0.9966], ["Zr", 0.9593, 0.1498, 0.6625], ["O", 0.7474, 0.0401, 0.9559], ["O", 0.3518, 0.5519, 0.6578], ["O", 0.0565, 0.5931, 0.73], ["O", 0.8838, 0.8595, 0.9678], ["O", 0.4125, 0.855, 0.6196], ["Zr", 0.9088, 0.6785, 0.7309], ["O", 0.9439, 0.0176, 0.6177], ["O", 0.2797, 0.8133, 0.4739], ["Zr", 0.7695, 0.3746, 0.6849]]}, "definitions": "The barrier for holes is the channel's valence edge less the insulator's, and that for electrons is the insulator's conduction edge less the channel's. By our own rule, the glass's valence edge passes over one filled level for every 20 anions, which in oxides usually puts it 0.2 to 0.7 eV under the highest, and with nitrogen can put it further. Its conduction edge passes over up to as many empty levels that are spread over fewer than ten atoms.", "run_times": ["r²SCAN and HSE06 on the channel's crystal in our DFT code (8 atoms): 227 s on 16 vCPUs (AMD EPYC).", "melt, quench and vibrations of the glass with PET-MAD, 6 runs (104 atoms): 1,535 to 2,185 s each on 4 vCPUs (AMD EPYC).", "r²SCAN relaxation of the glass in our DFT code, 6 runs (104 atoms): 171 to 678 s each on 16 vCPUs (AMD EPYC, Intel Xeon).", "levels of the glass in our DFT code, once with HSE06 and twice with dielectric-dependent PBE0, 6 runs (104 atoms): 225 to 460 s each on 16 vCPUs (AMD EPYC, Intel Xeon).", "melt and quench of the insulator on the channel with PET-MAD, 10 runs (230 atoms): 650 to 1,394 s each on 16 vCPUs (AMD EPYC, Intel Xeon).", "r²SCAN relaxation of the stack in our DFT code, 10 runs (230 atoms): 234 to 613 s each on 16 vCPUs (AMD EPYC, Intel Xeon)."]}